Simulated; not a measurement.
{"material": "amorphous In₀.₇La₀.₃O₁.₅ on 4H-SiC", "family": "amorphous insulators on GaN and silicon carbide", "design": {"channel": "4H-SiC", "host": "In", "guest": "La", "share": 0.3, "nitrogen": 0}, "what": "one periodic stack of amorphous In₀.₇La₀.₃O₁.₅ and 4H-SiC(0001), with two interfaces", "formula": "In28La12C120H24O72Si120", "method": "Quenched from the melt with the learned potential PET-MAD, and partly relaxed in r²SCAN with the channel's inner planes held. The barriers use this stack's line-up, HSE06 edges for the channel, and dielectric-dependent PBE0 edges for the vibrating glass. The channel is two mirrored halves, whose backs are capped with hydrogen and face each other across a gap.", "check_against_measurements": {"summary": "Barriers for holes were compared with 18 photoemission values from three groups, mostly of simple oxides on GaN. A change of insulator within one group's values was 0.63 eV off, against 1.03 eV for predicting no change, but among the metal oxides alone it was hardly better than predicting no change. Barriers for electrons failed the same check (1.6 eV off, no better than no change), and oxynitrides, the interface's own dipole and the other properties are unchecked.", "properties": {"barrier for holes": {"bar": "missed, with an error in a change of 0.63 eV, where 0.5 was allowed and predicting no change gives 1.03", "least_change_taken_as_resolved": "0.65 eV"}}, "failed": {"barrier for electrons": "an error in a change of 1.63 eV, against a bar of 0.50 and 1.60 for predicting no change"}}, "known_limit": "Against 12 measured cases on GaN and SiC, ten of this method's conduction edges were within about 0.8 eV, as often high as low. MgO's was about 3 eV too low, and that of an oxide of Al and Ti 1.5 eV too high. So a change in the barrier for electrons between insulators was no better than predicting none.", "caveats": ["By our own rule, a cell is partly crystallised if its cations' strongest Bragg peak is over half a perfect crystal's. Glassy ones have 0.15 to 0.4 of it, and some lie between.", "The hybrid's gaps of these glasses can miss those of real films by about 2 eV either way. Silica's is 9.9 eV against a measured 8.9 (Afanas'ev and Stesmans, 2000), and MgO's barriers on GaN are 2.3 eV for holes and 0.1 for electrons, against a measured 1.2 and 2.8 (Supardan and colleagues, 2019)."], "quench_ps": 13.8, "partly_crystallised": false, "strongest_bragg_peak_of_the_cations": 0.287, "barriers_ev": {"electrons": -2.35, "holes": 2.536}, "r2scan_gap_at_one_k_point_ev": 0.635, "largest_force_left_ev_angstrom": 0.129, "structure_from_learned_potential": {"lattice_angstrom": [[9.228, 5.328, 0.0], [-9.228, 5.328, 0.0], [0.0, 0.0, 46.37]], "sites_fractional": [["Si", 0.9894, 0.4919, 0.5916], ["Si", 0.1632, 0.8293, 0.5915], ["Si", 0.9951, 0.9904, 0.591], ["Si", 0.1647, 0.3355, 0.5912], ["Si", 0.3319, 0.6668, 0.591], ["Si", 0.3273, 0.1628, 0.5924], ["Si", 0.4968, 0.5027, 0.5906], ["Si", 0.6658, 0.8335, 0.5925], ["Si", 0.5015, 0.0022, 0.5928], ["Si", 0.6594, 0.3375, 0.5906], ["Si", 0.8293, 0.6636, 0.5921], ["Si", 0.8387, 0.1625, 0.5903], ["C", 0.1616, 0.6616, 0.5784], ["C", 0.332, 0.9983, 0.5785], ["C", 0.1619, 0.164, 0.5785], ["C", 0.3311, 0.5009, 0.577], ["C", 0.4993, 0.8349, 0.5783], ["C", 0.4917, 0.3318, 0.5775], ["C", 0.6649, 0.6668, 0.5778], ["C", 0.8313, 0.9945, 0.577], ["C", 0.6685, 0.1693, 0.579], ["C", 0.8285, 0.4986, 0.5772], ["C", 0.9977, 0.8277, 0.5772], ["C", 0.9986, 0.3323, 0.5767], ["Si", 0.1655, 0.6656, 0.5372], ["Si", 0.3332, 0.9997, 0.5374], ["Si", 0.1659, 0.1662, 0.5373], ["Si", 0.3329, 0.5002, 0.5366], ["Si", 0.5, 0.8338, 0.5373], ["Si", 0.4982, 0.333, 0.5368], ["Si", 0.6666, 0.667, 0.5371], ["Si", 0.8328, 0.9986, 0.5367], ["Si", 0.667, 0.1672, 0.5374], ["Si", 0.8327, 0.5, 0.5368], ["Si", 0.9995, 0.8321, 0.5368], ["Si", 0.9999, 0.3334, 0.5366], ["C", 0.1667, 0.5, 0.5232], ["C", 0.3333, 0.8333, 0.5232], ["C", 0.1667, 1.0, 0.5232], ["C", 0.3333, 0.3333, 0.5232], ["C", 0.5, 0.6667, 0.5232], ["C", 0.5, 0.1667, 0.5232], ["C", 0.6667, 0.5, 0.5232], ["C", 0.8333, 0.8333, 0.5232], ["C", 0.6667, 1.0, 0.5232], ["C", 0.8333, 0.3333, 0.5232], ["C", 0.0, 0.6667, 0.5232], ["C", 0.0, 0.1667, 0.5232], ["Si", 0.1667, 0.5, 0.4824], ["Si", 0.3333, 0.8333, 0.4824], ["Si", 0.1667, 1.0, 0.4824], ["Si", 0.3333, 0.3333, 0.4824], ["Si", 0.5, 0.6667, 0.4824], ["Si", 0.5, 0.1667, 0.4824], ["Si", 0.6667, 0.5, 0.4824], ["Si", 0.8333, 0.8333, 0.4824], ["Si", 0.6667, 1.0, 0.4824], ["Si", 0.8333, 0.3333, 0.4824], ["Si", 0.0, 0.6667, 0.4824], ["Si", 0.0, 0.1667, 0.4824], ["C", 0.1667, 0.6667, 0.4688], ["C", 0.3333, 0.0, 0.4688], ["C", 0.1667, 0.1667, 0.4688], ["C", 0.3333, 0.5, 0.4688], ["C", 0.5, 0.8333, 0.4688], ["C", 0.5, 0.3333, 0.4688], ["C", 0.6667, 0.6667, 0.4688], ["C", 0.8333, 0.0, 0.4688], ["C", 0.6667, 0.1667, 0.4688], ["C", 0.8333, 0.5, 0.4688], ["C", 0.0, 0.8333, 0.4688], ["C", 0.0, 0.3333, 0.4688], ["Si", 0.1667, 0.6667, 0.4281], ["Si", 0.3333, 0.0, 0.4281], ["Si", 0.1667, 0.1667, 0.4281], ["Si", 0.3333, 0.5, 0.4281], ["Si", 0.5, 0.8333, 0.4281], ["Si", 0.5, 0.3333, 0.4281], ["Si", 0.6667, 0.6667, 0.4281], ["Si", 0.8333, 0.0, 0.4281], ["Si", 0.6667, 0.1667, 0.4281], ["Si", 0.8333, 0.5, 0.4281], ["Si", 0.0, 0.8333, 0.4281], ["Si", 0.0, 0.3333, 0.4281], ["C", 1.0, 0.5, 0.4146], ["C", 0.1667, 0.8333, 0.4146], ["C", 0.0, 0.0, 0.4146], ["C", 0.1667, 0.3333, 0.4146], ["C", 0.3333, 0.6667, 0.4146], ["C", 0.3333, 0.1667, 0.4146], ["C", 0.5, 0.5, 0.4146], ["C", 0.6667, 0.8333, 0.4146], ["C", 0.5, 1.0, 0.4146], ["C", 0.6667, 0.3333, 0.4146], ["C", 0.8333, 0.6667, 0.4146], ["C", 0.8333, 0.1667, 0.4146], ["Si", 1.0, 0.5, 0.3738], ["Si", 0.1667, 0.8333, 0.3738], ["Si", 0.0, 0.0, 0.3738], ["Si", 0.1667, 0.3333, 0.3738], ["Si", 0.3333, 0.6667, 0.3738], ["Si", 0.3333, 0.1667, 0.3738], ["Si", 0.5, 0.5, 0.3738], ["Si", 0.6667, 0.8333, 0.3738], ["Si", 0.5, 1.0, 0.3738], ["Si", 0.6667, 0.3333, 0.3738], ["Si", 0.8333, 0.6667, 0.3738], ["Si", 0.8333, 0.1667, 0.3738], ["C", 0.1667, 0.6667, 0.3602], ["C", 0.3333, 0.0, 0.3602], ["C", 0.1667, 0.1667, 0.3602], ["C", 0.3333, 0.5, 0.3602], ["C", 0.5, 0.8333, 0.3602], ["C", 0.5, 0.3333, 0.3602], ["C", 0.6667, 0.6667, 0.3602], ["C", 0.8333, 0.0, 0.3602], ["C", 0.6667, 0.1667, 0.3602], ["C", 0.8333, 0.5, 0.3602], ["C", 0.0, 0.8333, 0.3602], ["C", 0.0, 0.3333, 0.3602], ["H", 0.1667, 0.6667, 0.3371], ["H", 0.3333, 0.0, 0.3371], ["H", 0.1667, 0.1667, 0.3371], ["H", 0.3333, 0.5, 0.3371], ["H", 0.5, 0.8333, 0.3371], ["H", 0.5, 0.3333, 0.3371], ["H", 0.6667, 0.6667, 0.3371], ["H", 0.8333, 0.0, 0.3371], ["H", 0.6667, 0.1667, 0.3371], ["H", 0.8333, 0.5, 0.3371], ["H", 0.0, 0.8333, 0.3371], ["H", 0.0, 0.3333, 0.3371], ["Si", 0.997, 0.503, 0.0009], ["Si", 0.1685, 0.8427, 0.9993], ["Si", 0.0039, 0.0062, 1.0], ["Si", 0.1689, 0.3379, 1.0], ["Si", 0.3331, 0.669, 0.9993], ["Si", 0.3355, 0.1718, 0.9998], ["Si", 0.5014, 0.5029, 0.9987], ["Si", 0.665, 0.8349, 0.0006], ["Si", 0.4989, 0.0031, 0.9998], ["Si", 0.6676, 0.336, 0.0007], ["Si", 0.8349, 0.6711, 0.999], ["Si", 0.8341, 0.1725, 0.0005], ["C", 0.1671, 0.6719, 0.0125], ["C", 0.3337, 0.0047, 0.0136], ["C", 0.1687, 0.1707, 0.0138], ["C", 0.3362, 0.5046, 0.0131], ["C", 0.4988, 0.8348, 0.0135], ["C", 0.501, 0.3375, 0.0132], ["C", 0.6666, 0.6688, 0.0131], ["C", 0.834, 0.0033, 0.0129], ["C", 0.667, 0.1691, 0.014], ["C", 0.8324, 0.5037, 0.014], ["C", 0.0012, 0.838, 0.0134], ["C", 0.0009, 0.3374, 0.0138], ["Si", 0.167, 0.6679, 0.0538], ["Si", 0.3331, 0.0007, 0.0541], ["Si", 0.1671, 0.1671, 0.0542], ["Si", 0.3343, 0.501, 0.0539], ["Si", 0.4996, 0.8332, 0.0541], ["Si", 0.5, 0.3342, 0.0541], ["Si", 0.6664, 0.6666, 0.0539], ["Si", 0.8335, 0.0005, 0.0541], ["Si", 0.6667, 0.167, 0.0543], ["Si", 0.8331, 0.5008, 0.0543], ["Si", 0.0003, 0.8341, 0.054], ["Si", 0.0, 0.3339, 0.0543], ["C", 0.1667, 0.5, 0.0678], ["C", 0.3333, 0.8333, 0.0678], ["C", 0.1667, 1.0, 0.0678], ["C", 0.3333, 0.3333, 0.0678], ["C", 0.5, 0.6667, 0.0678], ["C", 0.5, 0.1667, 0.0678], ["C", 0.6667, 0.5, 0.0678], ["C", 0.8333, 0.8333, 0.0678], ["C", 0.6667, 1.0, 0.0678], ["C", 0.8333, 0.3333, 0.0678], ["C", 0.0, 0.6667, 0.0678], ["C", 0.0, 0.1667, 0.0678], ["Si", 0.1667, 0.5, 0.1086], ["Si", 0.3333, 0.8333, 0.1086], ["Si", 0.1667, 1.0, 0.1086], ["Si", 0.3333, 0.3333, 0.1086], ["Si", 0.5, 0.6667, 0.1086], ["Si", 0.5, 0.1667, 0.1086], ["Si", 0.6667, 0.5, 0.1086], ["Si", 0.8333, 0.8333, 0.1086], ["Si", 0.6667, 1.0, 0.1086], ["Si", 0.8333, 0.3333, 0.1086], ["Si", 0.0, 0.6667, 0.1086], ["Si", 0.0, 0.1667, 0.1086], ["C", 0.1667, 0.6667, 0.1222], ["C", 0.3333, 0.0, 0.1222], ["C", 0.1667, 0.1667, 0.1222], ["C", 0.3333, 0.5, 0.1222], ["C", 0.5, 0.8333, 0.1222], ["C", 0.5, 0.3333, 0.1222], ["C", 0.6667, 0.6667, 0.1222], ["C", 0.8333, 0.0, 0.1222], ["C", 0.6667, 0.1667, 0.1222], ["C", 0.8333, 0.5, 0.1222], ["C", 0.0, 0.8333, 0.1222], ["C", 0.0, 0.3333, 0.1222], ["Si", 0.1667, 0.6667, 0.1629], ["Si", 0.3333, 0.0, 0.1629], ["Si", 0.1667, 0.1667, 0.1629], ["Si", 0.3333, 0.5, 0.1629], ["Si", 0.5, 0.8333, 0.1629], ["Si", 0.5, 0.3333, 0.1629], ["Si", 0.6667, 0.6667, 0.1629], ["Si", 0.8333, 0.0, 0.1629], ["Si", 0.6667, 0.1667, 0.1629], ["Si", 0.8333, 0.5, 0.1629], ["Si", 0.0, 0.8333, 0.1629], ["Si", 0.0, 0.3333, 0.1629], ["C", 1.0, 0.5, 0.1764], ["C", 0.1667, 0.8333, 0.1764], ["C", 0.0, 0.0, 0.1764], ["C", 0.1667, 0.3333, 0.1764], ["C", 0.3333, 0.6667, 0.1764], ["C", 0.3333, 0.1667, 0.1764], ["C", 0.5, 0.5, 0.1764], ["C", 0.6667, 0.8333, 0.1764], ["C", 0.5, 1.0, 0.1764], ["C", 0.6667, 0.3333, 0.1764], ["C", 0.8333, 0.6667, 0.1764], ["C", 0.8333, 0.1667, 0.1764], ["Si", 1.0, 0.5, 0.2172], ["Si", 0.1667, 0.8333, 0.2172], ["Si", 0.0, 0.0, 0.2172], ["Si", 0.1667, 0.3333, 0.2172], ["Si", 0.3333, 0.6667, 0.2172], ["Si", 0.3333, 0.1667, 0.2172], ["Si", 0.5, 0.5, 0.2172], ["Si", 0.6667, 0.8333, 0.2172], ["Si", 0.5, 1.0, 0.2172], ["Si", 0.6667, 0.3333, 0.2172], ["Si", 0.8333, 0.6667, 0.2172], ["Si", 0.8333, 0.1667, 0.2172], ["C", 0.1667, 0.6667, 0.2308], ["C", 0.3333, 0.0, 0.2308], ["C", 0.1667, 0.1667, 0.2308], ["C", 0.3333, 0.5, 0.2308], ["C", 0.5, 0.8333, 0.2308], ["C", 0.5, 0.3333, 0.2308], ["C", 0.6667, 0.6667, 0.2308], ["C", 0.8333, 0.0, 0.2308], ["C", 0.6667, 0.1667, 0.2308], ["C", 0.8333, 0.5, 0.2308], ["C", 0.0, 0.8333, 0.2308], ["C", 0.0, 0.3333, 0.2308], ["H", 0.1667, 0.6667, 0.2539], ["H", 0.3333, 0.0, 0.2539], ["H", 0.1667, 0.1667, 0.2539], ["H", 0.3333, 0.5, 0.2539], ["H", 0.5, 0.8333, 0.2539], ["H", 0.5, 0.3333, 0.2539], ["H", 0.6667, 0.6667, 0.2539], ["H", 0.8333, 0.0, 0.2539], ["H", 0.6667, 0.1667, 0.2539], ["H", 0.8333, 0.5, 0.2539], ["H", 0.0, 0.8333, 0.2539], ["H", 0.0, 0.3333, 0.2539], ["O", 0.1329, 0.1821, 0.9082], ["In", 0.017, 0.2339, 0.9362], ["La", 0.7374, 0.1616, 0.8153], ["O", 0.5109, 0.0155, 0.6283], ["In", 0.5242, 0.3441, 0.9356], ["O", 0.5698, 0.7239, 0.823], ["O", 0.5038, 0.5021, 0.9626], ["In", 0.16, 0.9716, 0.826], ["O", 0.6681, 0.8392, 0.6277], ["O", 0.2074, 0.8011, 0.7489], ["O", 0.9424, 0.2862, 0.6809], ["O", 0.7852, 0.8511, 0.7512], ["In", 0.3164, 0.7174, 0.7245], ["La", 0.1468, 0.5262, 0.6596], ["La", 0.4907, 0.0505, 0.8812], ["O", 0.1156, 0.9735, 0.6805], ["O", 0.3699, 0.744, 0.8638], ["In", 0.9598, 0.5959, 0.7162], ["O", 0.7253, 0.4733, 0.9119], ["O", 0.9675, 0.4702, 0.6267], ["O", 0.6764, 0.7059, 0.9065], ["O", 0.8343, 0.1808, 0.9648], ["In", 0.9404, 0.2879, 0.7251], ["La", 0.8171, 0.7933, 0.8064], ["O", 0.8324, 0.1503, 0.7596], ["O", 0.843, 0.0267, 0.9168], ["O", 0.9321, 0.4412, 0.7958], ["In", 0.4608, 0.3465, 0.6525], ["O", 0.6425, 0.348, 0.6256], ["O", 0.6792, 0.5423, 0.8045], ["O", 0.0837, 0.6929, 0.6804], ["In", 0.1928, 0.0469, 0.9336], ["O", 0.0635, 0.1676, 0.728], ["O", 0.5907, 0.2531, 0.7873], ["O", 0.1169, 0.5099, 0.7223], ["La", 0.0565, 0.1516, 0.658], ["O", 0.828, 0.8384, 0.8566], ["O", 0.3869, 0.1988, 0.9044], ["O", 0.0093, 0.8784, 0.9099], ["O", 0.3963, 0.3786, 0.8347], ["In", 0.5603, 0.2487, 0.7211], ["O", 0.6517, 0.2591, 0.8521], ["O", 0.0109, 0.0147, 0.9643], ["O", 0.1472, 0.3938, 0.8553], ["O", 0.988, 0.5068, 0.9656], ["O", 0.577, 0.4587, 0.743], ["In", 0.8351, 0.8377, 0.9393], ["In", 0.966, 0.02, 0.8814], ["O", 0.327, 0.6658, 0.9632], ["In", 0.6529, 0.0106, 0.9387], ["O", 0.495, 0.001, 0.9655], ["In", 0.4289, 0.8212, 0.823], ["In", 0.0803, 0.6666, 0.7873], ["O", 0.5252, 0.5743, 0.6877], ["O", 0.1619, 0.8256, 0.627], ["O", 0.4929, 0.5135, 0.6262], ["La", 0.8749, 0.6585, 0.8842], ["In", 0.4816, 0.6493, 0.9336], ["O", 0.1112, 0.6867, 0.8999], ["In", 0.5099, 0.6934, 0.6534], ["In", 0.6473, 0.9421, 0.7497], ["O", 0.6628, 0.177, 0.9138], ["In", 0.9756, 0.7869, 0.6548], ["O", 0.6685, 0.3366, 0.9656], ["In", 0.0972, 0.4018, 0.8133], ["In", 0.5588, 0.3395, 0.8272], ["O", 0.3618, 0.9928, 0.8243], ["In", 0.6654, 0.6665, 0.7222], ["La", 0.3306, 0.9563, 0.6625], ["O", 0.1749, 0.3428, 0.9657], ["O", 0.8387, 0.6788, 0.9643], ["La", 0.3172, 0.3692, 0.7239], ["O", 0.2061, 0.3603, 0.778], ["O", 0.3527, 0.5057, 0.901], ["O", 0.8229, 0.6552, 0.627], ["O", 0.8624, 0.722, 0.7014], ["O", 0.2513, 0.6335, 0.8017], ["O", 0.958, 0.1668, 0.8148], ["In", 0.7506, 0.4522, 0.7707], ["O", 0.9188, 0.6588, 0.7583], ["O", 0.3227, 0.1586, 0.6281], ["La", 0.3836, 0.0305, 0.7711], ["O", 0.3441, 0.1806, 0.9644], ["O", 0.8569, 0.1542, 0.625], ["O", 0.172, 0.8544, 0.9633], ["O", 0.091, 0.9907, 0.7833], ["La", 0.0519, 0.9331, 0.7281], ["In", 0.028, 0.1473, 0.7743], ["O", 0.5316, 0.0336, 0.7298], ["O", 0.1649, 0.3471, 0.6262], ["O", 0.6603, 0.8326, 0.9646], ["O", 0.0198, 0.4073, 0.9145], ["O", 0.2811, 0.3178, 0.6782], ["O", 0.0119, 0.7501, 0.8228], ["O", 0.3794, 0.7579, 0.6817], ["O", 0.55, 0.9524, 0.7881], ["O", 0.3342, 0.6681, 0.6265], ["O", 0.99, 0.9684, 0.6259], ["In", 0.1982, 0.5594, 0.8838], ["O", 0.1513, 0.0982, 0.8563], ["La", 0.4402, 0.5361, 0.7934], ["In", 0.8248, 0.371, 0.9323], ["In", 0.2853, 0.3128, 0.8754], ["O", 0.6279, 0.9828, 0.851], ["O", 0.3406, 0.1637, 0.735], ["O", 0.5109, 0.8419, 0.9118], ["La", 0.7396, 0.2374, 0.6512], ["In", 0.5979, 0.7911, 0.8726], ["In", 0.1535, 0.6728, 0.9422], ["O", 0.7924, 0.3789, 0.7275], ["O", 0.5226, 0.221, 0.678], ["O", 0.4833, 0.6985, 0.7446]]}, "structure_after_r2scan": {"lattice_angstrom": [[9.228, 5.328, 0.0], [-9.228, 5.328, 0.0], [0.0, 0.0, 46.37]], "sites_fractional": [["Si", 0.9914, 0.4914, 0.5913], ["Si", 0.1637, 0.8279, 0.5907], ["Si", 0.9956, 0.989, 0.5907], ["Si", 0.1658, 0.334, 0.5909], ["Si", 0.3325, 0.6651, 0.5906], ["Si", 0.328, 0.1612, 0.5921], ["Si", 0.4973, 0.5004, 0.5904], ["Si", 0.6661, 0.8318, 0.5922], ["Si", 0.5027, 0.0005, 0.592], ["Si", 0.6609, 0.3359, 0.5903], ["Si", 0.8298, 0.6624, 0.5918], ["Si", 0.8404, 0.1608, 0.5898], ["C", 0.1625, 0.6607, 0.5782], ["C", 0.3329, 0.9972, 0.5784], ["C", 0.1627, 0.1628, 0.5785], ["C", 0.332, 0.4994, 0.577], ["C", 0.4997, 0.833, 0.5781], ["C", 0.493, 0.3303, 0.5775], ["C", 0.6651, 0.6652, 0.5778], ["C", 0.8319, 0.9929, 0.5768], ["C", 0.67, 0.1682, 0.5789], ["C", 0.8297, 0.4976, 0.5772], ["C", 0.998, 0.8267, 0.577], ["C", 0.9999, 0.3314, 0.5767], ["Si", 0.1656, 0.6652, 0.537], ["Si", 0.3333, 0.9995, 0.5372], ["Si", 0.1659, 0.166, 0.5372], ["Si", 0.333, 0.4999, 0.5366], ["Si", 0.5001, 0.8334, 0.5371], ["Si", 0.4983, 0.3328, 0.5368], ["Si", 0.6666, 0.6667, 0.537], ["Si", 0.8329, 0.9982, 0.5366], ["Si", 0.6676, 0.1672, 0.5372], ["Si", 0.8329, 0.4998, 0.5367], ["Si", 0.9994, 0.8318, 0.5367], ["Si", 0.0001, 0.3333, 0.5365], ["C", 0.1667, 0.5, 0.5232], ["C", 0.3333, 0.8333, 0.5232], ["C", 0.1667, 1.0, 0.5232], ["C", 0.3333, 0.3333, 0.5232], ["C", 0.5, 0.6667, 0.5232], ["C", 0.5, 0.1667, 0.5232], ["C", 0.6667, 0.5, 0.5232], ["C", 0.8333, 0.8333, 0.5232], ["C", 0.6667, 1.0, 0.5232], ["C", 0.8333, 0.3333, 0.5232], ["C", 0.0, 0.6667, 0.5232], ["C", 0.0, 0.1667, 0.5232], ["Si", 0.1667, 0.5, 0.4824], ["Si", 0.3333, 0.8333, 0.4824], ["Si", 0.1667, 1.0, 0.4824], ["Si", 0.3333, 0.3333, 0.4824], ["Si", 0.5, 0.6667, 0.4824], ["Si", 0.5, 0.1667, 0.4824], ["Si", 0.6667, 0.5, 0.4824], ["Si", 0.8333, 0.8333, 0.4824], ["Si", 0.6667, 1.0, 0.4824], ["Si", 0.8333, 0.3333, 0.4824], ["Si", 0.0, 0.6667, 0.4824], ["Si", 0.0, 0.1667, 0.4824], ["C", 0.1667, 0.6667, 0.4688], ["C", 0.3333, 0.0, 0.4688], ["C", 0.1667, 0.1667, 0.4688], ["C", 0.3333, 0.5, 0.4688], ["C", 0.5, 0.8333, 0.4688], ["C", 0.5, 0.3333, 0.4688], ["C", 0.6667, 0.6667, 0.4688], ["C", 0.8333, 0.0, 0.4688], ["C", 0.6667, 0.1667, 0.4688], ["C", 0.8333, 0.5, 0.4688], ["C", 0.0, 0.8333, 0.4688], ["C", 0.0, 0.3333, 0.4688], ["Si", 0.1667, 0.6667, 0.4281], ["Si", 0.3333, 0.0, 0.4281], ["Si", 0.1667, 0.1667, 0.4281], ["Si", 0.3333, 0.5, 0.4281], ["Si", 0.5, 0.8333, 0.4281], ["Si", 0.5, 0.3333, 0.4281], ["Si", 0.6667, 0.6667, 0.4281], ["Si", 0.8333, 0.0, 0.4281], ["Si", 0.6667, 0.1667, 0.4281], ["Si", 0.8333, 0.5, 0.4281], ["Si", 0.0, 0.8333, 0.4281], ["Si", 0.0, 0.3333, 0.4281], ["C", 1.0, 0.5, 0.4146], ["C", 0.1667, 0.8333, 0.4146], ["C", 0.0, 0.0, 0.4146], ["C", 0.1667, 0.3333, 0.4146], ["C", 0.3333, 0.6667, 0.4146], ["C", 0.3333, 0.1667, 0.4146], ["C", 0.5, 0.5, 0.4146], ["C", 0.6667, 0.8333, 0.4146], ["C", 0.5, 1.0, 0.4146], ["C", 0.6667, 0.3333, 0.4146], ["C", 0.8333, 0.6667, 0.4146], ["C", 0.8333, 0.1667, 0.4146], ["Si", 1.0, 0.5, 0.3738], ["Si", 0.1667, 0.8333, 0.3738], ["Si", 0.0, 0.0, 0.3738], ["Si", 0.1667, 0.3333, 0.3738], ["Si", 0.3333, 0.6667, 0.3738], ["Si", 0.3333, 0.1667, 0.3738], ["Si", 0.5, 0.5, 0.3738], ["Si", 0.6667, 0.8333, 0.3738], ["Si", 0.5, 1.0, 0.3738], ["Si", 0.6667, 0.3333, 0.3738], ["Si", 0.8333, 0.6667, 0.3738], ["Si", 0.8333, 0.1667, 0.3738], ["C", 0.1667, 0.6667, 0.3602], ["C", 0.3333, 0.0, 0.3602], ["C", 0.1667, 0.1667, 0.3602], ["C", 0.3333, 0.5, 0.3602], ["C", 0.5, 0.8333, 0.3602], ["C", 0.5, 0.3333, 0.3602], ["C", 0.6667, 0.6667, 0.3602], ["C", 0.8333, 0.0, 0.3602], ["C", 0.6667, 0.1667, 0.3602], ["C", 0.8333, 0.5, 0.3602], ["C", 0.0, 0.8333, 0.3602], ["C", 0.0, 0.3333, 0.3602], ["H", 0.1667, 0.6667, 0.3371], ["H", 0.3333, 0.0, 0.3371], ["H", 0.1667, 0.1667, 0.3371], ["H", 0.3333, 0.5, 0.3371], ["H", 0.5, 0.8333, 0.3371], ["H", 0.5, 0.3333, 0.3371], ["H", 0.6667, 0.6667, 0.3371], ["H", 0.8333, 0.0, 0.3371], ["H", 0.6667, 0.1667, 0.3371], ["H", 0.8333, 0.5, 0.3371], ["H", 0.0, 0.8333, 0.3371], ["H", 0.0, 0.3333, 0.3371], ["Si", 0.9986, 0.5023, 0.001], ["Si", 0.1692, 0.8394, 0.9992], ["Si", 0.0042, 0.0043, 0.0002], ["Si", 0.1697, 0.3369, 0.9998], ["Si", 0.3344, 0.6677, 0.9997], ["Si", 0.3368, 0.171, 0.9997], ["Si", 0.5025, 0.5017, 0.9995], ["Si", 0.6661, 0.8337, 0.0008], ["Si", 0.4999, 0.0019, 0.9995], ["Si", 0.6683, 0.3348, 0.0006], ["Si", 0.8354, 0.6686, 0.9995], ["Si", 0.8358, 0.1714, 0.0004], ["C", 0.1683, 0.6704, 0.0125], ["C", 0.3344, 0.0033, 0.0132], ["C", 0.1695, 0.1696, 0.0135], ["C", 0.3367, 0.5031, 0.0132], ["C", 0.5, 0.8344, 0.0134], ["C", 0.502, 0.336, 0.0133], ["C", 0.6679, 0.6682, 0.0133], ["C", 0.8348, 0.0023, 0.0128], ["C", 0.668, 0.1679, 0.0136], ["C", 0.8333, 0.5019, 0.014], ["C", 0.0021, 0.8363, 0.0132], ["C", 0.0019, 0.3365, 0.0136], ["Si", 0.1671, 0.6676, 0.054], ["Si", 0.3332, 0.0005, 0.054], ["Si", 0.1673, 0.1669, 0.0542], ["Si", 0.3342, 0.5007, 0.0541], ["Si", 0.4998, 0.8331, 0.0542], ["Si", 0.5001, 0.3337, 0.0542], ["Si", 0.6666, 0.6665, 0.0541], ["Si", 0.8336, 0.0003, 0.0541], ["Si", 0.6669, 0.1667, 0.0542], ["Si", 0.833, 0.5002, 0.0544], ["Si", 0.0006, 0.8339, 0.054], ["Si", 0.0, 0.3337, 0.0543], ["C", 0.1667, 0.5, 0.0678], ["C", 0.3333, 0.8333, 0.0678], ["C", 0.1667, 1.0, 0.0678], ["C", 0.3333, 0.3333, 0.0678], ["C", 0.5, 0.6667, 0.0678], ["C", 0.5, 0.1667, 0.0678], ["C", 0.6667, 0.5, 0.0678], ["C", 0.8333, 0.8333, 0.0678], ["C", 0.6667, 1.0, 0.0678], ["C", 0.8333, 0.3333, 0.0678], ["C", 0.0, 0.6667, 0.0678], ["C", 0.0, 0.1667, 0.0678], ["Si", 0.1667, 0.5, 0.1086], ["Si", 0.3333, 0.8333, 0.1086], ["Si", 0.1667, 1.0, 0.1086], ["Si", 0.3333, 0.3333, 0.1086], ["Si", 0.5, 0.6667, 0.1086], ["Si", 0.5, 0.1667, 0.1086], ["Si", 0.6667, 0.5, 0.1086], ["Si", 0.8333, 0.8333, 0.1086], ["Si", 0.6667, 1.0, 0.1086], ["Si", 0.8333, 0.3333, 0.1086], ["Si", 0.0, 0.6667, 0.1086], ["Si", 0.0, 0.1667, 0.1086], ["C", 0.1667, 0.6667, 0.1222], ["C", 0.3333, 0.0, 0.1222], ["C", 0.1667, 0.1667, 0.1222], ["C", 0.3333, 0.5, 0.1222], ["C", 0.5, 0.8333, 0.1222], ["C", 0.5, 0.3333, 0.1222], ["C", 0.6667, 0.6667, 0.1222], ["C", 0.8333, 0.0, 0.1222], ["C", 0.6667, 0.1667, 0.1222], ["C", 0.8333, 0.5, 0.1222], ["C", 0.0, 0.8333, 0.1222], ["C", 0.0, 0.3333, 0.1222], ["Si", 0.1667, 0.6667, 0.1629], ["Si", 0.3333, 0.0, 0.1629], ["Si", 0.1667, 0.1667, 0.1629], ["Si", 0.3333, 0.5, 0.1629], ["Si", 0.5, 0.8333, 0.1629], ["Si", 0.5, 0.3333, 0.1629], ["Si", 0.6667, 0.6667, 0.1629], ["Si", 0.8333, 0.0, 0.1629], ["Si", 0.6667, 0.1667, 0.1629], ["Si", 0.8333, 0.5, 0.1629], ["Si", 0.0, 0.8333, 0.1629], ["Si", 0.0, 0.3333, 0.1629], ["C", 1.0, 0.5, 0.1764], ["C", 0.1667, 0.8333, 0.1764], ["C", 0.0, 0.0, 0.1764], ["C", 0.1667, 0.3333, 0.1764], ["C", 0.3333, 0.6667, 0.1764], ["C", 0.3333, 0.1667, 0.1764], ["C", 0.5, 0.5, 0.1764], ["C", 0.6667, 0.8333, 0.1764], ["C", 0.5, 1.0, 0.1764], ["C", 0.6667, 0.3333, 0.1764], ["C", 0.8333, 0.6667, 0.1764], ["C", 0.8333, 0.1667, 0.1764], ["Si", 1.0, 0.5, 0.2172], ["Si", 0.1667, 0.8333, 0.2172], ["Si", 0.0, 0.0, 0.2172], ["Si", 0.1667, 0.3333, 0.2172], ["Si", 0.3333, 0.6667, 0.2172], ["Si", 0.3333, 0.1667, 0.2172], ["Si", 0.5, 0.5, 0.2172], ["Si", 0.6667, 0.8333, 0.2172], ["Si", 0.5, 1.0, 0.2172], ["Si", 0.6667, 0.3333, 0.2172], ["Si", 0.8333, 0.6667, 0.2172], ["Si", 0.8333, 0.1667, 0.2172], ["C", 0.1667, 0.6667, 0.2308], ["C", 0.3333, 0.0, 0.2308], ["C", 0.1667, 0.1667, 0.2308], ["C", 0.3333, 0.5, 0.2308], ["C", 0.5, 0.8333, 0.2308], ["C", 0.5, 0.3333, 0.2308], ["C", 0.6667, 0.6667, 0.2308], ["C", 0.8333, 0.0, 0.2308], ["C", 0.6667, 0.1667, 0.2308], ["C", 0.8333, 0.5, 0.2308], ["C", 0.0, 0.8333, 0.2308], ["C", 0.0, 0.3333, 0.2308], ["H", 0.1667, 0.6667, 0.2539], ["H", 0.3333, 0.0, 0.2539], ["H", 0.1667, 0.1667, 0.2539], ["H", 0.3333, 0.5, 0.2539], ["H", 0.5, 0.8333, 0.2539], ["H", 0.5, 0.3333, 0.2539], ["H", 0.6667, 0.6667, 0.2539], ["H", 0.8333, 0.0, 0.2539], ["H", 0.6667, 0.1667, 0.2539], ["H", 0.8333, 0.5, 0.2539], ["H", 0.0, 0.8333, 0.2539], ["H", 0.0, 0.3333, 0.2539], ["O", 0.1391, 0.1688, 0.9096], ["In", 0.0231, 0.2306, 0.9357], ["La", 0.7562, 0.1642, 0.8147], ["O", 0.5139, 0.0132, 0.6277], ["In", 0.5291, 0.3519, 0.9361], ["O", 0.6168, 0.7704, 0.803], ["O", 0.5072, 0.5015, 0.9634], ["In", 0.1692, 0.9511, 0.8295], ["O", 0.6691, 0.8379, 0.6275], ["O", 0.219, 0.8006, 0.7507], ["O", 0.9447, 0.2743, 0.6822], ["O", 0.8083, 0.8516, 0.7497], ["In", 0.3331, 0.7297, 0.7245], ["La", 0.1517, 0.5205, 0.6592], ["La", 0.5127, 0.0695, 0.8812], ["O", 0.1146, 0.9635, 0.6807], ["O", 0.4164, 0.6779, 0.8567], ["In", 0.9615, 0.5795, 0.716], ["O", 0.7377, 0.4707, 0.911], ["O", 0.9724, 0.4703, 0.6267], ["O", 0.677, 0.696, 0.909], ["O", 0.8384, 0.1781, 0.9643], ["In", 0.9546, 0.2795, 0.7264], ["La", 0.8417, 0.7955, 0.8047], ["O", 0.8435, 0.1389, 0.7603], ["O", 0.8418, 0.014, 0.9152], ["O", 0.9479, 0.4261, 0.7979], ["In", 0.4699, 0.3401, 0.652], ["O", 0.646, 0.3443, 0.6256], ["O", 0.6984, 0.5461, 0.8072], ["O", 0.0846, 0.6831, 0.6802], ["In", 0.1909, 0.0335, 0.9362], ["O", 0.0811, 0.1614, 0.7295], ["O", 0.5982, 0.254, 0.7892], ["O", 0.1204, 0.5064, 0.7234], ["La", 0.0659, 0.1478, 0.6573], ["O", 0.8309, 0.8258, 0.8571], ["O", 0.4077, 0.2086, 0.9029], ["O", 0.015, 0.8662, 0.9103], ["O", 0.4127, 0.3775, 0.837], ["In", 0.5706, 0.2016, 0.7195], ["O", 0.6779, 0.2655, 0.8523], ["O", 0.0101, 0.0101, 0.9642], ["O", 0.1497, 0.375, 0.8579], ["O", 0.9924, 0.5082, 0.9656], ["O", 0.5802, 0.4789, 0.7487], ["In", 0.838, 0.8288, 0.9399], ["In", 0.9754, 0.0107, 0.8818], ["O", 0.331, 0.6654, 0.9635], ["In", 0.6552, 0.004, 0.9395], ["O", 0.4962, 0.9992, 0.9649], ["In", 0.4531, 0.8201, 0.8232], ["In", 0.0895, 0.6487, 0.7876], ["O", 0.5367, 0.5694, 0.6871], ["O", 0.162, 0.823, 0.6264], ["O", 0.4919, 0.5066, 0.6262], ["La", 0.8908, 0.6491, 0.8834], ["In", 0.4831, 0.6462, 0.9353], ["O", 0.1456, 0.6918, 0.8972], ["In", 0.5139, 0.6855, 0.6526], ["In", 0.6538, 0.9213, 0.7557], ["O", 0.6809, 0.1752, 0.9139], ["In", 0.9773, 0.7778, 0.6545], ["O", 0.6687, 0.3343, 0.9653], ["In", 0.1165, 0.3933, 0.8154], ["In", 0.58, 0.3478, 0.8293], ["O", 0.3715, 0.9779, 0.8281], ["In", 0.6714, 0.6659, 0.7221], ["La", 0.3339, 0.9466, 0.6605], ["O", 0.1766, 0.3425, 0.9655], ["O", 0.8377, 0.6704, 0.9647], ["La", 0.3372, 0.3634, 0.7236], ["O", 0.2216, 0.3554, 0.7794], ["O", 0.3532, 0.4851, 0.9055], ["O", 0.822, 0.6533, 0.6268], ["O", 0.8657, 0.7075, 0.702], ["O", 0.2655, 0.6298, 0.8032], ["O", 0.9683, 0.1532, 0.8153], ["In", 0.7443, 0.4486, 0.7699], ["O", 0.9299, 0.6435, 0.7587], ["O", 0.3232, 0.1551, 0.6279], ["La", 0.3853, 0.0295, 0.7741], ["O", 0.3473, 0.1805, 0.9639], ["O", 0.8612, 0.1519, 0.6247], ["O", 0.1729, 0.8467, 0.9628], ["O", 0.1126, 0.9861, 0.7852], ["La", 0.056, 0.9181, 0.7281], ["In", 0.0464, 0.1425, 0.7752], ["O", 0.5274, 0.992, 0.7301], ["O", 0.1672, 0.3444, 0.6262], ["O", 0.6624, 0.8303, 0.9645], ["O", 0.0285, 0.4093, 0.9149], ["O", 0.2926, 0.3104, 0.6784], ["O", 0.0248, 0.734, 0.8243], ["O", 0.3817, 0.7479, 0.6812], ["O", 0.5554, 0.9704, 0.7891], ["O", 0.3347, 0.6649, 0.6264], ["O", 0.992, 0.9663, 0.6258], ["In", 0.2245, 0.5547, 0.8839], ["O", 0.1602, 0.0882, 0.8569], ["La", 0.4588, 0.5379, 0.7933], ["In", 0.8311, 0.368, 0.9342], ["In", 0.2967, 0.3026, 0.877], ["O", 0.634, 0.9739, 0.8514], ["O", 0.371, 0.1639, 0.7353], ["O", 0.5063, 0.8363, 0.9112], ["La", 0.7475, 0.2349, 0.6502], ["In", 0.6226, 0.8002, 0.8767], ["In", 0.1592, 0.6655, 0.9412], ["O", 0.7881, 0.3628, 0.7285], ["O", 0.5285, 0.2042, 0.6771], ["O", 0.4913, 0.695, 0.7438]]}, "definitions": "The barrier for holes is the channel's valence edge less the insulator's, and that for electrons is the insulator's conduction edge less the channel's. By our own rule, the glass's valence edge passes over one filled level for every 20 anions, which in oxides usually puts it 0.2 to 0.7 eV under the highest, and with nitrogen can put it further. Its conduction edge passes over up to as many empty levels that are spread over fewer than ten atoms.", "run_times": ["r²SCAN and HSE06 on the channel's crystal (8 atoms): 8 s on 16 vCPUs (Intel Xeon).", "melt, quench and vibrations of the glass with PET-MAD, 6 runs (110 atoms): 1,729 to 2,575 s each on 4 vCPUs (AMD EPYC).", "r²SCAN relaxation of the glass in the DFT code, 6 runs (110 atoms): 214 to 796 s each on 16 vCPUs (AMD EPYC, Intel Xeon).", "levels of the glass in the DFT code, once with HSE06 and twice with dielectric-dependent PBE0, 6 runs (110 atoms): 312 to 891 s each on 16 vCPUs (AMD EPYC, Intel Xeon).", "melt and quench of the insulator on the channel with PET-MAD, 10 runs (280 atoms): 978 to 2,287 s each on 16 vCPUs (AMD EPYC).", "r²SCAN relaxation of the stack in the DFT code, 10 runs (376 atoms): 266 to 1,070 s each on 16 vCPUs (AMD EPYC, Intel Xeon)."]}